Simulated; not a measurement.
{"formula": "C12H8MnN6O5", "space_group": "P-1", "property": "band gap and magnetic moments under pressure", "method": {"name": "r²SCAN+rVV10, from cells of slightly less and more volume with the shape and atoms relaxed, at 0 K", "program": "dft", "known_error": "In our tests of r²SCAN on nine mostly stiff crystals without moments, the gap's dE/d ln V was on average 1.0 eV from the measured one and its dE/dP 7 meV per GPa, though a soft crystal's error per GPa can be many times that, and those tests say nothing of a magnet's slopes."}, "notes": ["The remaining notes are on the crystal's structure and ground state.", "Without a U, the gap in r²SCAN+rVV10 of a compound with moments on an open d shell can be several times too narrow.", "r²SCAN+rVV10 can choose the wrong magnetic order, or give one to a crystal that really has none."], "values": {"gap_slope_with_pressure_meV_per_GPa": -122, "gap_slope_with_log_volume_eV": 3.06, "least_direct_gap_slope_with_log_volume_eV": 2.93, "log_moment_slope_with_log_volume": -0.01, "hydrostatic_bulk_modulus_GPa": 25.2}, "structure": {"cell": {"a": 8.728, "b": 9.268, "c": 9.59, "alpha": 108.76, "beta": 109.89, "gamma": 105.22}, "sites": [["Mn", "2i", 0.1215, 0.2981, 0.4875], ["C", "2i", 0.0669, 0.6093, 0.1694], ["C", "2i", 0.1167, 0.4831, 0.9341], ["C", "2i", 0.1306, 0.7067, 0.3525], ["C", "2i", 0.1437, 0.2628, 0.1578], ["C", "2i", 0.182, 0.5913, 0.0999], ["C", "2i", 0.2367, 0.671, 0.7198], ["C", "2i", 0.3205, 0.9466, 0.9438], ["C", "2i", 0.3775, 0.254, 0.3127], ["C", "2i", 0.3789, 0.8414, 0.8574], ["C", "2i", 0.3798, 0.1163, 0.6385], ["C", "2i", 0.4352, 0.1002, 0.0819], ["C", "2i", 0.4901, 0.6193, 0.2465], ["O", "2i", 0.0023, 0.9835, 0.6838], ["O", "2i", 0.0218, 0.7627, 0.3886], ["O", "2i", 0.0766, 0.6534, 0.6683], ["O", "2i", 0.2745, 0.7239, 0.4536], ["O", "2i", 0.286, 0.5554, 0.6765], ["N", "2i", 0.1973, 0.1902, 0.0532], ["N", "2i", 0.2492, 0.3035, 0.3187], ["N", "2i", 0.3492, 0.1871, 0.1547], ["N", "2i", 0.3493, 0.2556, 0.6492], ["N", "2i", 0.3705, 0.6815, 0.1991], ["N", "2i", 0.4516, 0.8516, 0.2725], ["H", "2i", -0.0053, 0.0712, 0.6488], ["H", "2i", 0.0274, 0.2892, 0.1194], ["H", "2i", 0.0673, 0.0456, 0.8047], ["H", "2i", 0.208, 0.4719, 0.8821], ["H", "2i", 0.1785, 0.9034, 0.9035], ["H", "2i", 0.276, -0.0096, 0.568], ["H", "2i", 0.4588, 0.4879, 0.2061], ["H", "2i", 0.4895, 0.2633, 0.4147]], "relaxed_in": "r²SCAN+rVV10", "starting_structure": "a measured one from the Crystallography Open Database"}, "ground_state": {"method": "r²SCAN+rVV10", "program": "dft", "energy_above_hull_meV_per_atom": 229, "band_gap_eV": 1.65, "magnetic_order": "antiferromagnetic"}, "notes_on_the_results": {"notes": ["With 2% less and more volume (steps of 0.02 in ln V), and the shape and atoms relaxed, in the same magnetic order, the pressure changes by +0.54 and −0.47 GPa, which is a bulk modulus of 25.2 GPa. Each 1% of volume changes a by 0.09%, b by 0.38% and c by 0.78%, and the angles too.", "The r²SCAN+rVV10 gap changes by −63 meV when squeezed and by +60 meV when stretched, so dE/d ln V is 3.06 eV and dE/dP is −121.5 meV per GPa.", "The least direct gap changes by −59 meV when squeezed and by +58 meV when stretched, so its dE/d ln V is 2.93 eV and its dE/dP is −116.4 meV per GPa.", "The integral of the spin density's size, which is 0.16 μB per atom, changes by +0.03% when squeezed and by −0.02% when stretched, so d ln m/d ln V is −0.01."]}, "run_times": {"this_property": ["r²SCAN+rVV10 relaxation in a fixed cell, 11 runs (64 atoms, 80 k-points, spin-polarised): from 5.4 min (6 steps) to 12 min (12 steps) on 16 vCPUs (AMD EPYC), summing to 92 min.", "r²SCAN+rVV10 single point with band energies, 3 runs (64 atoms, 80 k-points, spin-polarised): from 2.6 min to 2.8 min (both of those: bands at 66 k-points) on 16 vCPUs (AMD EPYC), summing to 8.1 min.", "Together these used 27 vCPU-hours."]}}